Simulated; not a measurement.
{"formula": "NbMnAs", "space_group": "P-62m", "property": "magnetic ground state among collinear orders", "method": {"name": "r²SCAN", "program": "dft", "known_error": "On metals of V to Ni other than oxides and halides in our tests, it told rightly whether a magnet has a net moment or is an antiferromagnet in 82 of 96, made strong magnets' net moments 14% too large on average, and gave moments to 13 of 22 that have no magnetic order. Its competing phases and elements may have used any of our builds. Put on one zero, their energies agreed within 0.13 meV per atom in nine of ten, but about one magnetic run in fifty ended in another state."}, "notes": ["The moments are spins alone, and a site's is that within a sphere whose radius is about 0.4 of its atom's shortest bond.", "The polarisation is averaged over about 0.1 eV.", "Moments that are too large can reverse the polarisation's sign, as they do in iron.", "In our tests r²SCAN made most magnetic metals' net moments too large, a few by over half. A weak moment can be several times too large, and even a large one may not be real.", "r²SCAN's large moments on Mn made several metals' volumes over 5% too large in our tests."], "caution": "Some of these results are doubtful; see the notes after them.", "values": {"magnetic_order": "ferrimagnetic", "kind_of_order_is_decided_in_this_method": false, "net_moment_μB_per_formula_unit": 0.92, "magnetisation_T": 0.23, "site_moments_μB": {"Nb": [0.03, -0.12], "Mn": [3.08, -3.15]}, "spin_polarisation_at_fermi_level_percent": 23, "list_of_orders": [{"order": "the ground state's order (spins opposed in 2/3 of the Mn–Mn pairs at 2.85 Å, none at 3.66 Å and 2/3 at 4.39 Å)", "energy_meV_per_magnetic_atom": -172}, {"order": "spins opposed in none of the Mn–Mn pairs at 2.85 Å, none at 3.66 Å and 2/3 at 4.39 Å", "energy_meV_per_magnetic_atom": -167}, {"order": "spins opposed in none of the Mn–Mn pairs at 2.85 Å, all at 3.66 Å and none at 4.39 Å", "energy_meV_per_magnetic_atom": -134}, {"order": "spins opposed in 2/3 of the Mn–Mn pairs at 2.85 Å, all at 3.66 Å and 2/3 at 4.39 Å", "energy_meV_per_magnetic_atom": -125}, {"order": "parallel spins", "energy_meV_per_magnetic_atom": 0}]}, "structure": {"cell": {"a": 6.61, "c": 3.602}, "sites": [["Nb", "3f", 0.4088, 0, 0], ["Mn", "3g", 0.7472, 0, 0.5], ["As", "1a", 0, 0, 0], ["As", "2d", "1/3", "2/3", 0.5]], "relaxed_in": "r²SCAN", "starting_structure": "a calculated one from the Alexandria database"}, "ground_state": {"method": "r²SCAN", "program": "dft", "energy_above_hull_meV_per_atom": 9}, "notes_on_the_results": {"notes": ["By their coarse meshes of k-points, the list's energies can be several meV off.", "Another structure of this formula, one built by analogy with a form of NbNiAs, in space group Pnma, lies 7 meV per atom below the crystal.", "The magnetic order is undecided, since the lowest states are too close to rank with confidence. One of them has opposed spins and no net moment, and the values are for another. Spins are opposed in 2/3 of the Mn–Mn pairs at 2.89 Å and in none at 3.60 Å.", "This is the lowest state found from nine collinear starts. The list's distances and energies, per Mn, are from rougher runs with fewer k-points, on the structure relaxed from parallel spins. With the two compared states relaxed and with the full k-points, this state lies 195 meV per Mn below parallel spins. The list leaves out further states, from −119 up.", "By our own fit to the orders' energies, the couplings compete. So a non-collinear order, which this search leaves out, is likely to be lower.", "In its magnetic order, a distortion strains the crystal by up to 0.4% and shifts atoms by up to 0.04 Å, which is averaged out in the structure that is given."]}}